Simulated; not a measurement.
{"formula": "ScCu9In2", "space_group": "R-3m", "property": "optical response and colour of a metal", "method": {"name": "r²SCAN", "program": "dft", "known_error": "In our tests on 21 metals, its reflectance near 633 nm missed the measured one by 4 percentage points in the median, but by 19 to 28 in copper, TiN and AuAl₂, and in an earlier test by 38 in VN."}, "notes": ["The spectrum is that of independent particles, without local fields or spin–orbit coupling. The free electrons' damping isn't calculated, but taken as 0.1 eV. The transitions between bands are smeared by 0.1 eV, and their lifetimes, which would smooth peaks and dips, are left out.", "A reflectance is a flat surface's at normal incidence, and the colour is that of its mirror reflection in daylight. They and ε are means over polarisations. The film is free-standing and has that mean ε, and the sunlight is AM1.5G. The sphere is far smaller than the wavelength, and a value for a range is a mean over photon energy.", "r²SCAN puts the filled d bands of Cu too high, so any transitions from them begin too low, in a true metal by some tenths of an eV.", "The lowest plasmon is taken as the first energy at which ε₁ rises through zero with an ε₂ under 2, or under 5 if that zero is sharp. The strongest peak of energy loss can lie far higher. Over 8 eV ε₁ often grazes zero, so the plasmon can be many eV wide, and another zero could have counted. Its energy hasn't been tested against measurement."], "structure": {"cell": {"a": 4.939, "c": 23.996}, "sites": [["Sc", "3a", 0, 0, 0], ["Cu", "3b", 0, 0, 0.5], ["Cu", "6c", 0, 0, 0.3336], ["Cu", "18h", 0.1653, 0.8347, 0.2502], ["In", "6c", 0, 0, 0.1392]], "relaxed_in": "r²SCAN", "starting_structure": "a calculated one from the Alexandria database"}, "values": {"unscreened_plasma_energy_of_free_electrons_eV": 4.99, "least_unscreened_plasma_energy_over_polarisations_eV": 4.76, "polarisation_of_plasmon_and_onset": "along c", "lowest_plasmon_eV": 11.81, "interband_onset_eV": null, "reflectance_percent": {"450 nm": 64, "550 nm": 66, "633 nm": 68, "650 nm": 67}, "permittivity_at_633_nm": {"ε1": -12, "ε2": 20}, "interband_ε2": {"0.5 eV": 145, "0.75 eV": 69, "1 eV": 46, "1.25 eV": 28, "1.5 eV": 20, "2 eV": 19, "3 eV": 8.9, "5 eV": 5.8}, "plasmonic_quality_−ε1/ε2_at_633_nm": 0.63, "colour_CIELAB": {"L*": 85, "a*": 2, "b*": 2, "C*": 3}, "sunlight_absorbed_by_an_opaque_piece_percent": 28, "daylight_through_a_10_nm_film_percent": 25, "width_of_hyperbolic_range_eV": 0.0, "absorption_of_a_small_sphere_in_water_um2_per_um3": {"400 to 700 nm": 17, "700 to 1350 nm": 3.6}, "mean_interband_ε2_from_800_to_2500_nm": 54}, "ground_state": {"method": "r²SCAN", "program": "dft", "energy_above_hull_meV_per_atom": 56, "magnetic_order": "none"}, "notes_on_the_results": {"notes": ["The free electrons' plasma energy is 4.99 eV (4.8 across c and 5.4 along c). The plasmon is given for light polarised along c, where the crystal conducts best. With the transitions between bands, the lowest plasmon lies at 11.81 eV, where that polarisation's ε₁ rises through zero and ε₂, with the free electrons' part, is 1.4.", "For light polarised along c, the ε₂ of the transitions between bands is already over 1 at 0.3 eV, the lowest energy that is looked at, so no onset is given. A clear window, in which it stays under 1 just above the plasmon, is looked for only where the plasmon lies under 5 eV.", "At 633 nm, depending on the polarisation, it reflects 66% across c and 71% along c, a contrast of 5 points.", "The absorption of a small sphere of it in water has no strong, clear peak between 0.5 and 5 eV, but rises to 91 μm² per μm³ by 5 eV. The sphere's plasmon needs ε₁ near −3.5 and a small ε₂."]}, "run_times": {"this_property": ["r²SCAN single point with independent-particle optics (12 atoms, 392 k-points, 165 bands, k·p interpolation between the k-points): 1.7 min on 4 vCPUs (AMD EPYC)."]}}